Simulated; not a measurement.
{"material": "amorphous Sb₂₇Ge₁₇Se₅₆", "family": "infrared chalcogenide glasses", "design": {"base": "Se", "second": "Ge", "second_percent": 17, "third": "Sb", "third_percent": 27, "fourth": null, "fourth_percent": 0}, "nominal_atomic_percent": {"Ge": 17.0, "Sb": 27.0, "Se": 56.0}, "method": "One cell of this glass, which learned potentials quenched from the melt and DFT then relaxed. One cell's values scatter about the glass's. The melts were cooled under a load, which was chosen to bring six trial glasses near their measured densities. So fast a quench leaves more disorder than a real glass has, and the composition may really crystallise or unmix. VASP then calculated the cells in r²SCAN+rVV10 at one k-point, without spin. A cell counts as relaxed if no force is over 0.15 eV/Å. A learned potential proposes how the ions follow a strain or a field, and directions in which it slides are pinned. That can leave one cell's modulus a fifth too high. The moduli are Voigt's averages, an upper bound. Neighbours are counted within 0.4 Å of the sum of their covalent radii but not across four-membered rings, and their means are over the atoms. The mean bond length averages each kind of bond's median. The formation energy is from the elements' crystals and molecules, whose runs had their own cutoff and k-meshes, with no correction. The electrons' responses are plain r²SCAN's. The spectrum is of independent electrons on a finer mesh, with the empty bands raised by HSE06's shift. Tauc's line is fitted where α is 100,000 to 400,000 per cm. The index is at 1550 nm, from that spectrum alone. The index leaves out the defects' absorption, below the Tauc gap or under 0.25 eV in r²SCAN. A nearly gapless cell's index can be a fifth from the others'.", "check_against_measurements": {"summary": "Against measurements on chalcogenide films and glasses, this method's mean error, and its root-mean-square error in a change, were: density 3% low and 4% (32 cases, and 1 with no value); Young's modulus 14% low and 20% (32 cases); index 7% high and 11% (18 cases); dielectric constant κ 4% high and 24% (8 cases, and 2 with no value); Tauc gap 22% low and 29% (27 cases). Over amorphous materials of all sorts, they were 1% high and 2% for 50 bond lengths, and 1% high and 13% for 53 coordination numbers. Between like materials the Tauc gap did no better than predicting no change. There were too few cases to judge dielectric constant κ. No formation energy or thermal conductivity was compared.", "properties": {"density": {"bar": "met", "least_change_taken_as_resolved": "10%"}, "Young's modulus": {"bar": "missed, with an error in a change of 20%, against a bar of 13% and 44% for predicting no change", "least_change_taken_as_resolved": "22%"}, "refractive index": {"bar": "missed, with an error in a change of 11%, against a bar of 3.5% and 22% for predicting no change", "least_change_taken_as_resolved": "13%"}, "mean bond length": {"bar": "missed, with an error in a change of 2.7% among films, against a bar of 2% and 22% for predicting no change", "least_change_taken_as_resolved": "4%"}, "mean coordination number": {"bar": "missed, with an error in a change of 13% (15% among films), against a bar of 10% and 69% for predicting no change", "least_change_taken_as_resolved": "17%"}}, "failed": {"Tauc gap, between like materials": "an error in a change of 29%, against a bar of 9% and 24% for predicting no change"}}, "doubts": ["Its gap in r²SCAN is under 0.25 eV on the spectrum's finer mesh, and defect levels often inflate such a cell's ε∞, which here is 12.3."], "atoms_in_the_cell": {"Ge": 17, "Sb": 26, "Se": 55}, "density_g_per_cm3": 5.064, "youngs_modulus_gpa": 23.281, "mean_coordination": 2.653, "mean_bond_length_angstrom": 2.564, "formation_energy_ev_per_atom": -0.17, "static_dielectric_constant": 25.484, "refractive_index": 3.353, "tauc_gap_ev": 1.179, "bulk_modulus_gpa": 17.434, "shear_modulus_gpa": 9.113, "electronic_dielectric_constant": 12.297, "hse06_gap_between_levels_at_gamma_ev": 0.513, "failures": [], "structure_from_the_learned_potential": {"cubic_cell_side_angstrom": 14.196, "positions_angstrom": {"Ge": [[6.599, 2.006, 13.589], [8.269, 9.412, 0.66], [5.484, 5.856, 12.861], [9.157, 6.611, 7.566], [8.546, 10.583, 11.344], [10.334, 2.292, 0.414], [6.289, 7.163, 5.031], [2.075, 12.0, 11.713], [13.444, 2.12, 12.944], [10.44, 5.924, 0.32], [12.207, 2.827, 6.079], [4.933, 9.27, 3.105], [0.101, 6.398, 1.727], [12.436, 6.691, 5.943], [10.626, 13.981, 7.27], [3.877, 1.999, 6.196], [3.841, 7.235, 4.197]], "Sb": [[6.321, 1.018, 3.427], [6.096, 4.51, 9.017], [5.597, 0.587, 11.539], [13.194, 9.476, 2.904], [6.889, 5.161, 2.022], [5.179, 12.161, 1.123], [14.093, 11.038, 10.478], [8.234, 10.604, 7.389], [12.15, 13.138, 4.233], [8.444, 3.685, 10.429], [9.866, 13.772, 11.765], [5.059, 13.097, 8.573], [0.047, 9.166, 12.794], [11.988, 8.151, 9.398], [5.861, 11.644, 6.132], [3.77, 8.791, 9.912], [1.768, 4.641, 6.778], [13.397, 2.611, 2.493], [1.685, 5.596, 11.1], [2.405, 3.892, 1.199], [4.206, 2.672, 10.109], [9.673, 11.73, 1.458], [0.228, 0.356, 10.055], [1.919, 10.839, 6.743], [13.974, 12.748, 0.596], [11.625, 3.568, 8.736]], "Se": [[1.969, 11.408, 14.035], [14.162, 2.891, 10.581], [3.639, 4.158, 12.325], [6.947, 10.294, 9.644], [7.14, 9.269, 4.074], [4.193, 11.131, 11.062], [2.525, 13.075, 7.866], [7.874, 12.284, 12.831], [3.933, 0.483, 4.346], [4.545, 6.195, 2.031], [12.27, 10.748, 0.213], [4.041, 4.289, 5.549], [10.457, 11.043, 3.824], [10.013, 4.03, 1.932], [12.026, 6.926, 2.094], [13.118, 6.054, 8.178], [10.456, 7.989, 6.122], [11.281, 0.85, 9.29], [5.66, 1.402, 7.616], [10.282, 1.425, 5.567], [8.384, 13.238, 7.314], [4.22, 9.655, 6.751], [11.736, 0.639, 1.46], [7.513, 5.151, 4.499], [8.718, 7.258, 1.734], [1.345, 1.478, 1.575], [7.489, 4.187, 12.945], [10.494, 11.551, 10.409], [2.339, 0.17, 11.62], [14.139, 8.106, 5.186], [5.083, 1.902, 1.297], [2.991, 5.837, 8.784], [1.215, 8.486, 1.742], [13.948, 1.595, 4.833], [12.76, 7.26, 11.685], [5.74, 9.577, 0.657], [0.414, 5.046, 13.978], [1.833, 2.098, 7.449], [3.724, 11.375, 3.087], [8.785, 8.622, 12.655], [9.654, 7.136, 9.844], [12.325, 12.399, 6.737], [11.141, 2.952, 12.505], [7.928, 1.039, 10.359], [13.039, 13.782, 12.208], [8.467, 0.845, 0.339], [6.943, 7.48, 7.344], [0.216, 11.941, 3.4], [11.915, 4.742, 4.654], [2.616, 7.882, 12.13], [9.348, 4.25, 7.31], [6.077, 6.589, 10.639], [1.114, 4.896, 3.289], [1.264, 9.354, 8.913], [7.143, 12.685, 2.803]]}}, "structure_relaxed_by_dft": {"cubic_cell_side_angstrom": 14.207, "positions_angstrom": {"Ge": [[6.6, 2.1, 13.619], [8.074, 9.122, 0.728], [5.434, 5.895, 12.85], [9.215, 6.593, 7.49], [8.479, 10.273, 11.5], [10.28, 2.159, 0.449], [6.245, 7.134, 5.03], [2.22, 12.065, 11.814], [13.348, 1.98, 12.996], [10.295, 5.772, 0.373], [12.173, 2.851, 5.924], [5.065, 9.338, 3.027], [0.104, 6.426, 1.62], [12.479, 6.778, 5.911], [10.649, 14.082, 7.119], [3.606, 2.118, 6.268], [3.814, 7.393, 4.145]], "Sb": [[5.677, 0.929, 3.529], [6.101, 4.554, 9.003], [5.77, 0.664, 11.483], [13.259, 9.496, 2.721], [6.747, 5.058, 2.009], [5.546, 12.822, 1.783], [0.042, 11.202, 10.522], [8.472, 10.666, 7.532], [12.0, 12.909, 4.058], [8.474, 3.799, 10.426], [9.837, 13.312, 12.265], [5.153, 13.16, 8.544], [0.12, 9.255, 12.817], [11.951, 8.373, 9.377], [6.094, 11.612, 6.146], [3.864, 8.811, 9.918], [1.688, 4.912, 6.8], [13.406, 2.64, 2.441], [1.733, 5.692, 11.106], [2.426, 3.979, 1.123], [4.247, 2.641, 10.03], [9.453, 11.471, 1.236], [0.327, 0.43, 10.123], [2.065, 10.867, 6.766], [14.135, 12.749, 0.562], [11.648, 3.52, 8.571]], "Se": [[2.159, 11.44, 14.134], [14.129, 2.918, 10.721], [3.622, 4.112, 12.25], [6.999, 10.286, 9.639], [7.227, 9.187, 4.139], [4.292, 11.182, 11.07], [2.62, 13.129, 7.903], [7.622, 11.964, 12.964], [3.255, 0.717, 4.404], [4.423, 6.226, 2.045], [12.507, 10.718, 0.086], [3.94, 4.38, 5.607], [10.662, 10.651, 3.59], [9.869, 3.855, 2.003], [12.042, 7.001, 1.977], [13.102, 6.235, 8.161], [10.42, 7.962, 5.965], [11.337, 0.923, 9.114], [5.565, 1.449, 7.478], [10.229, 1.46, 5.392], [8.432, 13.299, 7.486], [4.359, 9.686, 6.773], [11.835, 0.591, 1.352], [7.289, 5.013, 4.511], [8.682, 7.085, 1.906], [1.337, 1.572, 1.391], [7.538, 4.289, 12.922], [10.575, 11.081, 10.833], [2.367, 0.238, 11.787], [14.131, 8.218, 5.121], [5.093, 2.404, 1.35], [3.083, 5.943, 8.789], [1.366, 8.414, 1.612], [13.906, 1.579, 4.786], [12.757, 7.447, 11.656], [5.693, 9.47, 0.675], [0.351, 5.095, 13.874], [1.637, 2.401, 7.59], [3.981, 11.468, 3.355], [8.53, 8.26, 12.746], [9.685, 7.191, 9.753], [12.219, 12.355, 6.618], [11.082, 2.927, 12.592], [8.127, 1.205, 10.542], [13.01, 13.649, 12.096], [8.39, 0.707, 0.28], [6.995, 7.447, 7.327], [0.217, 12.003, 3.323], [11.931, 4.83, 4.582], [2.789, 7.888, 12.154], [9.374, 4.222, 7.22], [6.031, 6.621, 10.606], [1.034, 4.888, 3.222], [1.335, 9.435, 8.945], [7.785, 12.381, 3.025]]}}, "run_times": ["melt and quench on a learned NEP in LAMMPS, and an anneal on PET-MAD-S 1.6, 6 runs (98 to 102 atoms): 915 to 1,157 s each on 4 vCPUs (AMD EPYC).", "r²SCAN+rVV10 relaxation in VASP, 6 runs (98 to 102 atoms): 484 to 2,407 s each on 16 vCPUs (AMD EPYC, Intel Xeon).", "r²SCAN response to a field in VASP, 4 runs (98 to 102 atoms): 2,229 to 3,463 s each on 16 vCPUs (AMD EPYC, Intel Xeon).", "r²SCAN+rVV10 force constants in VASP, 4 runs (98 to 102 atoms): 500 to 1,084 s each on 16 vCPUs (AMD EPYC, Intel Xeon).", "r²SCAN+rVV10 elastic constants in VASP, 6 runs (98 to 102 atoms): 654 to 1,270 s each on 16 vCPUs (AMD EPYC, Intel Xeon).", "HSE06 levels in VASP, 4 runs (98 to 102 atoms): 136 to 267 s each on 16 vCPUs (AMD EPYC, Intel Xeon).", "r²SCAN optical spectrum in VASP, 4 runs (98 to 102 atoms): 679 to 827 s each on 16 vCPUs (AMD EPYC, Intel Xeon)."]}